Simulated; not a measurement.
{"formula": "SnVSbO6", "space_group": "P4_2nm", "property": "surface energy and band edges", "of": {"face": "(1 0 1)", "terminations": ["O, with Sn at 0.13 Å, O at 0.23 Å, O at 1.43 Å and V at 1.52 Å beneath it as cut", "O, with Sb at 0.11 Å, O at 0.25 Å and O at 1.36 Å beneath it as cut"]}, "method": {"name": "r²SCAN+U (U = 1 eV on V) on a slab", "program": "dft"}, "notes": ["The cut breaks 8.2 Sb–O (1.99 to 2.00 Å) and 8.2 Sn–O (2.05 to 2.08 Å) bonds per nm², for the two new faces together.", "The slab's two sides differ, so its energy and stress are their means, and any pair of numbers is in the order of the terminations.", "The slab is bare and stoichiometric. A learned potential (PET-OMat) chose its cut and starting positions, from which r²SCAN+U relaxed it, with its middle held.", "The values leave out spin–orbit coupling.", "The remaining notes are on the crystal's structure and ground state.", "In our tests on oxides, the gap in r²SCAN with a U missed measured ones by 0.5 eV on average, and was about as often too wide as too narrow.", "r²SCAN+U can choose the wrong magnetic order, or give one to a crystal that really has none."], "caution": "Some of these results are doubtful; see the notes after them.", "structure": {"cell": {"a": 4.664, "c": 9.41}, "sites": [["Sn", "2a", 0, 0, 0], ["V", "2a", 0, 0, 0.3321], ["Sb", "2a", 0, 0, 0.6656], ["O", "4c", 0.1899, 0.1899, 0.5017], ["O", "4c", 0.1969, 0.1969, 0.8279], ["O", "4c", 0.1989, 0.1989, 0.1678]], "relaxed_in": "r²SCAN+U (U = 1 eV on V)", "starting_structure": "a guess, made by putting other elements into another crystal's structure, and relaxing or resizing it with learned potentials", "slab": {"atoms": 180, "thickness_A": 20.9, "surface_cell": {"a": 9.33, "b": 10.5, "gamma": 90.0}}}, "values": {"mean_surface_energy_J_per_m2": null, "ionisation_energy_eV": null, "electron_affinity_eV": null}, "ground_state": {"method": "r²SCAN+U", "program": "dft", "energy_above_hull_meV_per_atom": 0, "magnetic_order": "antiferromagnetic"}, "notes_on_the_results": {"notes": ["Those differ slightly, which adds to the error of any difference between the runs, and can by itself fail a check.", "The slab, or the cell that it's set against, may not have kept the crystal's state of spins and orbitals, since the slab has under a quarter of that cell's gap. So its figures are unreliable, and none is given as a value.", "In the slab's middle, the orbitals that have a U started from the crystal's own filling. Near its faces they went on from a thinner slab's, which had started from that too. The free atoms were slightly shaken. Some or all of the outer V ions ended in another filling than the crystal's. The outer ions' other fillings weren't searched, and one may lie lower."], "on_the_method": {"known_error": "None applies, since it gives no value."}}, "run_times": {"this_property": ["The learned potential PET-OMat, first guess at the structure, which DFT may not use (36 atoms): 9 s on 4 vCPUs (Intel Xeon).", "The learned potential PET-OMat, screening and relaxations of candidate slabs, 5 runs: from 11 s (at most 96 atoms) to 6.5 min (at most 200 atoms, 8 faces) on 16 vCPUs (Intel Xeon), summing to 12 min.", "r²SCAN+U relaxation in a fixed cell, 13 runs (spin-polarised): from 56 s (36 atoms, 45 k-points, 5 steps) to 52 min (108 atoms, 32 k-points, cell with vacuum, 13 steps) on 16 vCPUs, summing to 2.8 h.", "r²SCAN+U relaxation in a fixed cell, 3 runs (spin-polarised): from 10 min (36 atoms, 504 k-points, 6 steps) to 39 min (180 atoms, 16 k-points, cell with vacuum, 8 steps) on 32 vCPUs (Intel Xeon), summing to 66 min.", "r²SCAN+U single point, 17 runs (spin-polarised): from 24 s (36 atoms, 36 k-points) to 14 min (108 atoms, 72 k-points, cell with vacuum) on 16 vCPUs, summing to 83 min.", "r²SCAN+U single point, 5 runs (spin-polarised, cell with vacuum): from 16 min (108 atoms, 72 k-points) to 52 min (180 atoms, 36 k-points) on 32 vCPUs (Intel Xeon), summing to 2.8 h.", "r²SCAN+U single point with band energies, 2 runs (spin-polarised): 29 s (36 atoms, 45 k-points, bands at 1 k-point) and 19 min (216 atoms, 6 k-points, bands at 14 k-points, cell with vacuum) on 16 vCPUs (AMD EPYC).", "HSE06 single point with band energies (36 atoms, 45 k-points, bands at 2 k-points, spin-polarised): 3.4 min on 32 vCPUs (Intel Xeon).", "HSE06 single point, 2 runs (spin-polarised, cell with vacuum): 5.2 h (72 atoms, 15 k-points) and 5.2 h (144 atoms, 2 k-points) on 32 vCPUs (Intel Xeon).", "HSE06 single point, unfinished (72 atoms, 15 k-points, spin-polarised, cell with vacuum): 15 h on 16 vCPUs (Intel Xeon).", "r²SCAN+U single point (180 atoms, 6 k-points, spin-polarised, cell with vacuum): 32 min on 32 vCPUs (AMD EPYC).", "HSE06 single point, out of memory (108 atoms, 6 k-points, spin-polarised, cell with vacuum): 93 s on 32 vCPUs (Intel Xeon).", "Together these used 792 vCPU-hours.", "These runs were for 4 cuts of its faces together."]}}